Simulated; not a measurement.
{"formula": "Fe3O2(PO4)2", "space_group": "P2_1/c", "property": "orbital make-up of the electronic states", "method": {"name": "r²SCAN+U (U = 2.5 eV on Fe), with Löwdin's projections of the states", "program": "our DFT code", "known_error": "In our tests on eleven compounds of Cr to Ni, VASP's U, which acts on other orbitals than our DFT code's, gave the d states 1 to 9 points more of the valence edge, in one made the lowest empty state another band's, and moved the d states' centre up by up to 0.4 eV and the anion's p down by up to 0.6 in the five where those were compared, while another choice of orbitals often changes a share by 10 to 60% of itself."}, "notes": ["Our DFT code projects the states on free atoms' orbitals, made orthogonal by Löwdin's method, and our own script averages over energy, so counts and shares are approximate.", "A shell's centre is the mean energy of the middle 80% of its filled states, over all its element's atoms, and its marks are the means around their 10% and 90% points. Its count includes its share of the bonds, so a formally empty shell has one too.", "What a shell has below the lowest energy that is counted, as in the 2s bands of N, O and F, is left out, so its count can be short.", "Energies are from the valence-band top, and states are counted down to −12 eV. A shell may have gaps between its marks, so its centre is a mean and needn't be a level. Weight in a distant band can pull a mark far out, and the centre too.", "The U lowers the filled states of the shell that it acts on and raises the empty ones, so these figures depend on its size.", "The shares of the highest filled and the lowest empty state are means over any states that are degenerate with them. Those within 0.3 eV can differ, since a flatter band nearby can outweigh that state.", "The rest of the states lies in shells that aren't named, such as most elements' outer s, or in no orbital, as between the atoms. Most metals' empty p shells aren't projected on, so their neighbours' counts and shares take in part of that weight.", "The remaining notes are on the crystal's structure and ground state.", "In our tests on oxides, the gap in r²SCAN with a U missed measured ones by 0.5 eV on average, and was about as often too wide as too narrow.", "r²SCAN+U can choose the wrong magnetic order, or give one to a crystal that really has none."], "caution": "The crystal's structure or ground state is in some doubt; see the notes after the results.", "values": {"filled_shells": {"Fe 3d": {"electrons_per_atom": 5.6, "centre_eV": -5.44, "lower_mark_eV": -7.4, "upper_mark_eV": -1.6}, "P 3p": {"electrons_per_atom": 1.0, "centre_eV": -5.16, "lower_mark_eV": -7.2, "upper_mark_eV": -2.3}, "O 2p": {"electrons_per_atom": 5.1, "centre_eV": -2.82, "lower_mark_eV": -6.8, "upper_mark_eV": -0.4}}, "shares_within_0.3_eV_of_the_valence_band_top_percent": {"O 2p": 91, "Fe 3d": 7, "the rest": 2}, "shares_within_0.3_eV_of_the_conduction_band_bottom_percent": {"O 2p": 62, "Fe 3d": 31, "P 3p": 1, "the rest": 6}, "shares_of_the_highest_filled_state_percent": {"O 2p": 92, "Fe 3d": 7, "the rest": 1}, "shares_of_the_lowest_empty_state_percent": {"O 2p": 62, "Fe 3d": 31, "P 3p": 1, "the rest": 7}}, "structure": {"cell": {"a": 7.351, "b": 7.249, "c": 7.329, "beta": 118.24}, "sites": [["Fe", "2a", 0, 0, 0], ["Fe", "4e", 0.2583, 0.2226, 0.774], ["P", "4e", 0.2541, 0.633, 0.9935], ["O", "4e", 0.0715, 0.7285, 0.4069], ["O", "4e", 0.2124, 0.5093, 0.8054], ["O", "4e", 0.2004, 0.1468, -0.0044], ["O", "4e", 0.252, 0.5168, 0.1646], ["O", "4e", 0.4527, 0.7406, 0.0668]], "relaxed_in": "r²SCAN+U (U = 2.5 eV on Fe)", "starting_structure": "a calculated one from the Materials Project"}, "ground_state": {"method": "r²SCAN+U", "program": "our DFT code", "energy_above_hull_meV_per_atom": 59, "magnetic_order": "antiferromagnetic"}, "notes_on_the_results": {"notes": ["The remaining notes are on the crystal's structure and ground state.", "Learned potentials relaxed some other structures of this formula and put them higher, and DFT didn't calculate them, so one may still be lower.", "In its magnetic order, a distortion shifts atoms by up to 0.02 Å, which is averaged out in the structure that is given.", "The electrons with a U may settle in several states, and this is the lowest that a search found in this cell."]}, "run_times": {"this_property": ["Our DFT code, r²SCAN+U single point with density of states (30 atoms, 4×4×4 k-mesh, 648-point k-mesh for the density of states, spin-polarised): 7.0 min on 16 vCPUs (AMD EPYC)."]}}